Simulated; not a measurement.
{"formula": "ErMn2Ge2", "space_group": "I4/mmm", "property": "relaxed structure and formation energy", "method": {"name": "r²SCAN", "program": "our DFT code", "known_error": "On magnetic metals in our tests, it missed measured formation enthalpies by 0.08 eV per atom and volumes by 2% on average. Its competing phases and elements may have used one too. Put on one zero, their energies agreed within 0.13 meV per atom in nine of ten, but about one magnetic run in fifty ended in another state."}, "notes": ["A learned potential took the relaxation's first steps, and DFT finished it. No distortion of lower symmetry was looked for, except any that an order of spins or orbitals brings, so the crystal may be unstable against one.", "The hull is built from a list of measured and predicted phases of these elements, in the same method. Most of those were relaxed by a learned potential and then loosely by DFT, which in a few left the potential's cell as it was.", "The states at the Fermi level are averaged over about 0.1 eV.", "Our list of phases has no other structure of this formula, so none was compared.", "Er is calculated as trivalent, with its 4f electrons held in the core, so their moment and levels are left out. Its PAW file is pslibrary's, regenerated with an added f projector that was set by agreement with VASP.", "r²SCAN can give a metal moments that are too large, or that the real one lacks, and can choose the wrong order.", "r²SCAN's large moments on Mn made several metals' volumes over 5% too large in our tests."], "caution": "Some of these results are doubtful; see the notes after them.", "values": {"formation_energy_eV_per_atom": -0.56, "energy_above_hull_meV_per_atom": 0, "band_gap_eV": 0.0, "states_at_fermi_level_per_eV_per_atom": 0.51, "unenhanced_sommerfeld_coefficient_mJ_per_K2_per_mol_of_atoms": 1.2, "density_g_per_cm3": 7.91, "volume_Å3_per_atom": 17.74, "magnetic_order_without_4f_moments": "antiferromagnetic", "kind_of_order_is_decided_in_this_method": true, "net_moment_without_4f_moments_μB_per_formula_unit": 0.0, "dimensions_of_bonding": 3, "is_polar": false, "nearest_neighbours_Å": {"Ge–Ge": 2.49, "Mn–Ge": 2.5, "Er–Ge": 3.12}, "neighbours": {"Er": "8 Ge at 3.12 Å and 8 Mn at 3.38 Å", "Mn": "4 Ge at 2.50 Å, 4 Mn at 2.86 Å and 4 Er at 3.38 Å", "Ge": "1 Ge at 2.49 Å, 4 Mn at 2.50 Å and 4 Er at 3.12 Å"}, "lowest_mixture_of_other_formulas": [{"formula": "ErMnGe2", "space_group": "Cmmm", "share_of_atoms": 0.533, "formation_energy_eV_per_atom": -0.589, "structure_is_by_analogy": true}, {"formula": "ErMn4Ge2", "space_group": "P4_2/mnm", "share_of_atoms": 0.467, "formation_energy_eV_per_atom": -0.444, "structure_is_by_analogy": true}], "energy_above_that_mixture_meV_per_atom": -39}, "structure": {"cell": {"a": 4.044, "c": 10.847}, "sites": [["Er", "2a", 0, 0, 0], ["Mn", "4d", 0, 0.5, 0.25], ["Ge", "4e", 0, 0, 0.3851]], "relaxed_in": "r²SCAN", "before_relaxation": {"source": "a calculated one from the Materials Project", "space_group": "I4/mmm", "cell": {"a": 4.048, "c": 10.929}, "sites": [["Er", "2a", 0, 0, 0], ["Mn", "4d", 0, 0.5, 0.25], ["Ge", "4e", 0, 0, 0.3874]]}}, "notes_on_the_results": {"notes": ["The formation energy is relative to hcp Er (with weak ferromagnetic 5d moments in r²SCAN; another order or stacking of that metal may lie slightly lower), antiferromagnetic δ-Mn (lower in r²SCAN than its usual form) and diamond Ge.", "The relaxed crystal is itself among the listed phases, one from the Materials Project, and the Materials Project or the COD lists a sample in its space group.", "Formation energies here have false steps from one lanthanide to the next. The energy above the hull mostly cancels these steps. These calculations overstate the lanthanides' contraction. In our r²SCAN tests against measured cells, insulators' volumes were typically 2% too large with Pr or Nd and 1 to 2% too small with Dy to Tm, against 0.5% too large with Y, La or Lu.", "In its magnetic order, a distortion shifts atoms by up to 0.03 Å, which is averaged out in the structure that is given."]}, "run_times": {"relaxation_and_ground_state": ["The learned potential PET-OMat, first guess at the structure, which DFT may not use (5 atoms): 9 s on 4 vCPUs (Intel Xeon).", "Our DFT code, r²SCAN single point, 23 runs: from 6 s (5 atoms, 512 k-points, light settings) to 21 s (10 atoms, 256 k-points, spin-polarised, light settings) on 4 vCPUs (AMD EPYC), summing to 5.2 min.", "Our DFT code, r²SCAN single point, 10 runs (spin-polarised): from 10 s (20 atoms, 128 k-points, light settings) to 37 s (20 atoms, 400 k-points) on 16 vCPUs (AMD EPYC), summing to 2.8 min.", "Our DFT code, r²SCAN relaxation, 2 runs (5 atoms, 512 k-points, spin-polarised, 6 steps): 18 to 24 s each on 4 vCPUs (AMD EPYC).", "Our DFT code, r²SCAN relaxation, 5 runs (spin-polarised): from 11 s (5 atoms, 512 k-points, 6 steps) to 32 s (20 atoms, 128 k-points, 6 steps) on 16 vCPUs (AMD EPYC), summing to 1.7 min.", "Our DFT code, r²SCAN single point with band energies (20 atoms, 400 k-points, bands at 77 k-points, spin-polarised): 60 s on 16 vCPUs (AMD EPYC).", "Together these used 1.9 vCPU-hours."]}}